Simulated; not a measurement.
{"material": "TiN(001) on V₂C(111) (ζ-Fe₂N structure)", "family": "metal films on conducting carbides and nitrides", "design": {"metal": "TiN(001)", "substrate": "V2C(111)"}, "interface": "TiN(001) on V₂C(111) (ζ-Fe₂N structure)", "metal_structure": "rock salt", "model": "A clean film on a clean face, at 0 K. It is strained to a common cell with at least six of its atoms to a layer, and never to a smaller one or a multiple of that, even where the two lattices match, so it usually meets the face at many different sites. The work of adhesion is the work to part them, or twice the metal's surface energy if that is less. The contact angle follows from it by the Young–Dupré equation.", "method": "r²SCAN+rVV10 with PAW at 450 eV, in the DFT code. The learned potential PET-MAD searched for the face's reconstruction and the film's placing, and DFT relaxed the lowest that it found, with the ceramic's lower half held and the film's outer layers rigid. There is no dipole correction. Each material's crystal and surface energy, and an insulator's band edges, were calculated once beforehand, and aren't among this design's timed runs.", "check_against_measurements": {"summary": "The work of adhesion was compared with published wetting, mostly read at second hand (Samsonov 1980, Xiao 1996, Nicholas 1998, Frage 2002, and others). Nearly all is of liquid drops, whose works were divided by 0.78, the median ratio of the liquids' measured tensions to the calculated surface energies. Only six pairs on these crystals were scored, too few for a verdict. Changes between Ag, Cu, Co and Ni on TiN were 0.89 J/m² off, against 1.68 for predicting none. The one change of substrate was 2.7 J/m² off, against a single doubtful angle for Co on ZrN, so the least change is supported only for a change of metal. On TiN and TiC, Ag, Cu, Co and Sn came out 0.5 to 1.2 J/m² too high. Pairs that reacted in the laboratory or were disputed were left out, though some are allowed here, such as Co on TiC. The angle was not scored, and the height is unchecked. Those six are all on the rock salt structure. Two that were found later, Cu on Mo₂C and Ag on Ti₂SnC, were missed by 0.1 and 0.2 J/m². The second was calculated to wet fully, so its value is just twice silver's surface energy. The other structures are unchecked, as are films of Sb, Bi and compounds.", "properties": {"work of adhesion": {"bar": "missed, with an error in a change of 1.30 J/m² where at most 0.45 was allowed, on 4 independent changes where 8 were needed", "least_change_taken_as_resolved": "1.5 J/m²"}}}, "warnings": ["The film is perfectly ordered, and none of its elements is let gather at a face. Its contact angle is only formal."], "work_of_adhesion_J_per_m2": 2.93, "work_to_part_J_per_m2": 2.93, "work_to_part_before_sides_relax_J_per_m2": 4.18, "work_to_part_by_PET_MAD_J_per_m2": 2.2, "given_back_as_sides_relax_J_per_m2": {"film": 0.65, "ceramic": 0.6}, "contact_angle_degrees": 50, "metal_surface_energy_J_per_m2": 1.78, "ceramic_surface_energy_mean_of_both_faces_J_per_m2": 3.33, "first_layer_above_highest_ceramic_atom_angstrom": 1.65, "first_layer_to_nearest_ceramic_atom": {"N–V": {"least_angstrom": 1.86, "mean_angstrom": 2.34, "film_atoms": 10, "film_atoms_near_the_least": 6, "near_means_within_angstrom": 0.35}, "N–C": {"least_angstrom": 2.76, "mean_angstrom": 2.97, "film_atoms": 10, "film_atoms_near_the_least": 8, "near_means_within_angstrom": 0.35}, "Ti–V": {"least_angstrom": 2.49, "mean_angstrom": 2.68, "film_atoms": 10, "film_atoms_near_the_least": 8, "near_means_within_angstrom": 0.35}, "Ti–C": {"least_angstrom": 2.15, "mean_angstrom": 2.8, "film_atoms": 10, "film_atoms_near_the_least": 4, "near_means_within_angstrom": 0.35}}, "in_the_top_angstrom_of_a_cell_of_the_bare_face": "3 V and 2 C", "area_angstrom2": 89.2, "film_principal_strains": [0.0269, -0.0268], "angle_as_laid_between_film_shortest_in_plane_bond_and_face_shortest_repeat_degrees": 18.5, "k_mesh": [4, 2, 1], "crystals": ["V₂C is indexed in Pbcn, with a = 4.503 Å, b = 5.727 Å, c = 4.994 Å, as DFT relaxed it. It started from the Crystallography Open Database's entry 1533881, which PET-MAD relaxed first."], "structure_relaxed_by_PET_MAD": {"cell_angstrom": [[6.724, 0.0, 0.0], [0.693, 13.264, 0.0], [0.0, 0.0, 27.021]], "elements": ["V", "V", "V", "V", "V", "V", "C", "C", "C", "C", "V", "V", "V", "V", "C", "C", "C", "C", "V", "V", "V", "V", "V", "V", "V", "V", "V", "V", "V", "V", "C", "C", "C", "C", "V", "V", "V", "V", "C", "C", "C", "C", "V", "V", "V", "V", "V", "V", "V", "V", "V", "V", "V", "V", "C", "C", "C", "C", "V", "V", "V", "V", "C", "C", "C", "C", "V", "V", "V", "V", "V", "V", "Ti", "Ti", "Ti", "Ti", "Ti", "Ti", "Ti", "Ti", "Ti", "Ti", "N", "N", "N", "N", "N", "N", "N", "N", "N", "N", "Ti", "Ti", "Ti", "Ti", "Ti", "Ti", "Ti", "Ti", "Ti", "Ti", "N", "N", "N", "N", "N", "N", "N", "N", "N", "N", "Ti", "Ti", "Ti", "Ti", "Ti", "Ti", "Ti", "Ti", "Ti", "Ti", "N", "N", "N", "N", "N", "N", "N", "N", "N", "N", "Ti", "Ti", "Ti", "Ti", "Ti", "Ti", "Ti", "Ti", "Ti", "Ti", "N", "N", "N", "N", "N", "N", "N", "N", "N", "N"], "positions_angstrom": [[2.548, 0.775, 5.5], [6.256, 7.407, 5.5], [5.268, 0.414, 6.039], [2.252, 7.047, 6.039], [4.353, 5.203, 6.28], [1.338, 11.836, 6.28], [2.402, 5.074, 6.149], [6.11, 11.706, 6.149], [3.93, 1.931, 6.113], [0.915, 8.563, 6.113], [0.477, 4.966, 6.545], [4.186, 11.598, 6.545], [2.511, 3.2, 6.836], [6.22, 9.832, 6.836], [0.526, 3.021, 6.844], [4.234, 9.653, 6.844], [5.784, 6.359, 6.992], [2.768, 12.991, 6.992], [5.3, 2.971, 7.198], [2.284, 9.604, 7.198], [0.631, 1.109, 7.429], [4.34, 7.741, 7.429], [3.469, 0.838, 7.928], [0.453, 7.47, 7.928], [2.506, 5.711, 8.219], [6.215, 12.343, 8.219], [5.359, 5.434, 8.692], [2.343, 12.066, 8.692], [0.711, 3.531, 8.929], [4.42, 10.163, 8.929], [5.45, 3.458, 9.151], [2.435, 10.09, 9.151], [0.234, 0.142, 9.151], [3.943, 6.774, 9.151], [3.465, 3.301, 9.323], [7.174, 9.933, 9.323], [5.55, 1.529, 9.707], [2.564, 8.16, 9.665], [2.097, 4.729, 9.832], [5.79, 11.28, 9.882], [3.552, 1.381, 9.904], [0.588, 7.973, 9.855], [1.571, 1.269, 10.176], [5.341, 7.881, 10.161], [0.644, 5.999, 10.364], [4.433, 12.683, 10.354], [3.511, 5.806, 10.837], [7.216, 12.328, 10.817], [5.455, 4.024, 11.133], [2.579, 10.605, 11.067], [1.686, 3.752, 11.452], [5.324, 10.298, 11.596], [3.615, 1.871, 11.877], [0.79, 8.343, 11.802], [6.964, 5.024, 12.068], [3.949, 11.824, 11.981], [1.573, 1.916, 12.311], [5.602, 8.335, 12.265], [6.281, 1.426, 12.171], [3.641, 8.206, 12.34], [5.58, 6.293, 12.833], [2.512, 13.194, 12.645], [4.942, 2.992, 12.88], [2.171, 9.441, 12.8], [3.559, 6.282, 12.862], [7.367, 12.754, 12.856], [1.567, 6.383, 12.989], [5.48, 12.51, 13.17], [3.339, 4.294, 13.147], [0.614, 10.592, 13.108], [6.866, 3.441, 13.334], [3.291, 10.908, 13.503], [6.33, 7.853, 15.007], [3.671, 6.515, 15.012], [7.567, 5.181, 15.249], [5.174, 10.474, 15.239], [9.05, 9.073, 15.094], [6.681, 14.482, 15.176], [3.928, 13.182, 15.276], [7.903, 11.974, 15.143], [5.534, 17.038, 15.203], [9.522, 15.733, 15.226], [5.613, 5.875, 15.073], [2.903, 4.474, 15.148], [7.532, 16.451, 15.247], [4.364, 8.498, 15.194], [8.341, 7.1, 15.038], [5.878, 12.52, 15.203], [3.136, 11.126, 15.345], [7.119, 9.885, 15.061], [4.722, 15.103, 15.317], [8.73, 13.838, 15.168], [8.341, 7.168, 17.241], [5.588, 5.868, 17.258], [2.857, 4.525, 17.255], [7.124, 9.817, 17.249], [4.371, 8.486, 17.276], [8.688, 13.804, 17.318], [5.927, 12.48, 17.295], [3.151, 11.128, 17.318], [7.49, 16.462, 17.285], [4.731, 15.128, 17.351], [6.368, 7.836, 17.201], [3.609, 6.506, 17.226], [7.582, 5.185, 17.282], [5.152, 10.487, 17.298], [9.101, 9.14, 17.243], [6.718, 14.468, 17.274], [3.946, 13.131, 17.323], [7.901, 11.816, 17.276], [5.517, 17.126, 17.297], [9.476, 15.8, 17.281], [6.364, 7.834, 19.408], [3.605, 6.508, 19.408], [7.57, 5.181, 19.408], [5.158, 10.487, 19.408], [9.123, 9.161, 19.408], [6.711, 14.466, 19.408], [3.952, 13.14, 19.408], [7.917, 11.814, 19.408], [5.505, 17.119, 19.408], [9.47, 15.793, 19.408], [5.588, 5.844, 19.408], [2.828, 4.518, 19.408], [7.487, 16.456, 19.408], [4.381, 8.497, 19.408], [8.347, 7.171, 19.408], [5.934, 12.477, 19.408], [3.175, 11.15, 19.408], [7.14, 9.824, 19.408], [4.728, 15.13, 19.408], [8.693, 13.803, 19.408], [8.347, 7.171, 21.521], [5.588, 5.844, 21.521], [2.828, 4.518, 21.521], [7.14, 9.824, 21.521], [4.381, 8.497, 21.521], [8.693, 13.803, 21.521], [5.934, 12.477, 21.521], [3.175, 11.15, 21.521], [7.487, 16.456, 21.521], [4.728, 15.13, 21.521], [6.364, 7.834, 21.521], [3.605, 6.508, 21.521], [7.57, 5.181, 21.521], [5.158, 10.487, 21.521], [9.123, 9.161, 21.521], [6.711, 14.466, 21.521], [3.952, 13.14, 21.521], [7.917, 11.814, 21.521], [5.505, 17.119, 21.521], [9.47, 15.793, 21.521]]}, "structure_relaxed_by_DFT": {"cell_angstrom": [[6.724, 0.0, 0.0], [0.693, 13.264, 0.0], [0.0, 0.0, 27.021]], "elements": ["V", "V", "V", "V", "V", "V", "C", "C", "C", "C", "V", "V", "V", "V", "C", "C", "C", "C", "V", "V", "V", "V", "V", "V", "V", "V", "V", "V", "V", "V", "C", "C", "C", "C", "V", "V", "V", "V", "C", "C", "C", "C", "V", "V", "V", "V", "V", "V", "V", "V", "V", "V", "V", "V", "C", "C", "C", "C", "V", "V", "V", "V", "C", "C", "C", "C", "V", "V", "V", "V", "V", "V", "Ti", "Ti", "Ti", "Ti", "Ti", "Ti", "Ti", "Ti", "Ti", "Ti", "N", "N", "N", "N", "N", "N", "N", "N", "N", "N", "Ti", "Ti", "Ti", "Ti", "Ti", "Ti", "Ti", "Ti", "Ti", "Ti", "N", "N", "N", "N", "N", "N", "N", "N", "N", "N", "Ti", "Ti", "Ti", "Ti", "Ti", "Ti", "Ti", "Ti", "Ti", "Ti", "N", "N", "N", "N", "N", "N", "N", "N", "N", "N", "Ti", "Ti", "Ti", "Ti", "Ti", "Ti", "Ti", "Ti", "Ti", "Ti", "N", "N", "N", "N", "N", "N", "N", "N", "N", "N"], "positions_angstrom": [[2.548, 0.775, 5.5], [6.256, 7.407, 5.5], [5.268, 0.414, 6.039], [2.252, 7.047, 6.039], [4.353, 5.203, 6.28], [1.338, 11.836, 6.28], [2.402, 5.074, 6.149], [6.11, 11.706, 6.149], [3.93, 1.931, 6.113], [0.915, 8.563, 6.113], [0.477, 4.966, 6.545], [4.186, 11.598, 6.545], [2.511, 3.2, 6.836], [6.22, 9.832, 6.836], [0.526, 3.021, 6.844], [4.234, 9.653, 6.844], [5.784, 6.359, 6.992], [2.768, 12.991, 6.992], [5.3, 2.971, 7.198], [2.284, 9.604, 7.198], [0.631, 1.109, 7.429], [4.34, 7.741, 7.429], [3.469, 0.838, 7.928], [0.453, 7.47, 7.928], [2.506, 5.711, 8.219], [6.215, 12.343, 8.219], [5.359, 5.434, 8.692], [2.343, 12.066, 8.692], [0.711, 3.531, 8.929], [4.42, 10.163, 8.929], [5.45, 3.458, 9.151], [2.435, 10.09, 9.151], [0.234, 0.142, 9.151], [3.943, 6.774, 9.151], [3.465, 3.301, 9.323], [7.174, 9.933, 9.323], [5.552, 1.533, 9.676], [2.563, 8.158, 9.664], [2.09, 4.74, 9.82], [5.794, 11.283, 9.87], [3.56, 1.396, 9.902], [0.579, 7.99, 9.855], [1.576, 1.279, 10.162], [5.327, 7.89, 10.148], [0.622, 6.008, 10.322], [4.44, 12.693, 10.322], [3.507, 5.783, 10.835], [7.213, 12.338, 10.798], [5.445, 4.012, 11.13], [2.59, 10.616, 11.054], [1.669, 3.747, 11.415], [5.333, 10.283, 11.569], [3.65, 1.856, 11.869], [0.794, 8.336, 11.794], [6.962, 5.035, 12.028], [3.949, 11.807, 11.941], [1.606, 1.935, 12.331], [5.615, 8.327, 12.3], [6.313, 1.449, 12.145], [3.629, 8.2, 12.304], [5.58, 6.305, 12.84], [2.506, 13.187, 12.624], [4.961, 2.998, 12.888], [2.161, 9.454, 12.778], [3.562, 6.271, 12.847], [7.35, 12.795, 12.853], [1.561, 6.377, 12.994], [5.44, 12.515, 13.123], [3.302, 4.273, 13.136], [0.609, 10.65, 13.058], [6.884, 3.458, 13.298], [3.319, 10.886, 13.465], [6.326, 7.86, 14.817], [3.653, 6.493, 14.988], [7.549, 5.197, 15.204], [5.184, 10.466, 15.184], [9.004, 9.071, 15.006], [6.695, 14.466, 15.035], [3.931, 13.198, 15.215], [7.914, 11.96, 15.093], [5.532, 16.996, 15.146], [9.495, 15.734, 15.115], [5.605, 5.869, 15.035], [2.902, 4.471, 15.132], [7.539, 16.471, 15.215], [4.364, 8.5, 15.164], [8.325, 7.101, 15.006], [5.867, 12.512, 15.166], [3.147, 11.126, 15.302], [7.113, 9.886, 15.018], [4.724, 15.098, 15.278], [8.732, 13.829, 15.139], [8.338, 7.172, 17.176], [5.574, 5.885, 17.191], [2.854, 4.52, 17.175], [7.126, 9.813, 17.158], [4.36, 8.483, 17.208], [8.677, 13.799, 17.272], [5.923, 12.478, 17.228], [3.15, 11.117, 17.244], [7.494, 16.455, 17.22], [4.742, 15.131, 17.294], [6.359, 7.833, 17.161], [3.594, 6.507, 17.195], [7.576, 5.187, 17.232], [5.148, 10.483, 17.251], [9.096, 9.142, 17.195], [6.716, 14.463, 17.206], [3.939, 13.134, 17.266], [7.895, 11.808, 17.237], [5.51, 17.124, 17.244], [9.476, 15.79, 17.222], [6.357, 7.833, 19.355], [3.598, 6.506, 19.355], [7.564, 5.18, 19.355], [5.151, 10.486, 19.355], [9.116, 9.159, 19.355], [6.704, 14.465, 19.355], [3.945, 13.138, 19.355], [7.91, 11.812, 19.355], [5.498, 17.118, 19.355], [9.463, 15.791, 19.355], [5.581, 5.843, 19.356], [2.822, 4.517, 19.356], [7.48, 16.455, 19.356], [4.375, 8.496, 19.356], [8.34, 7.17, 19.356], [5.928, 12.475, 19.356], [3.168, 11.149, 19.356], [7.134, 9.822, 19.356], [4.721, 15.128, 19.356], [8.687, 13.802, 19.356], [8.34, 7.17, 21.468], [5.581, 5.843, 21.468], [2.822, 4.517, 21.468], [7.134, 9.822, 21.468], [4.375, 8.496, 21.468], [8.687, 13.802, 21.468], [5.928, 12.475, 21.468], [3.168, 11.149, 21.468], [7.48, 16.455, 21.468], [4.721, 15.128, 21.468], [6.357, 7.833, 21.468], [3.598, 6.506, 21.468], [7.564, 5.18, 21.468], [5.151, 10.486, 21.468], [9.116, 9.159, 21.468], [6.704, 14.465, 21.468], [3.945, 13.138, 21.468], [7.91, 11.812, 21.468], [5.498, 17.118, 21.468], [9.463, 15.791, 21.468]]}, "run_times": ["search of a film's placings with PET-MAD (152 atoms): 218 s on 16 vCPUs (AMD EPYC).", "r²SCAN+rVV10 relaxation of a slab, 5 runs (72 to 152 atoms): 71 to 403 s each on 16 vCPUs (AMD EPYC)."]}